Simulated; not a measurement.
{"formula": "Zn2TeS", "space_group": "Cm", "property": "point defect", "of": {"defect": "S on Te's site", "site": ["Te", "2a", 0.6692, 0, 0.5256]}, "method": {"name": "DD-RSH-CAM supercell at one k-point, with the atoms held where r²SCAN left them after a search in PBEsol, and corrected for its size", "program": "VASP 6.6.1, with our DFT code for the band gap and the permittivities, and pydefect 0.10.1 for the correction"}, "notes": ["An electron that might trap itself beside it wasn't sought. Only the nearest neighbours are listed, so longer bonds may be left out.", "The remaining notes are on the crystal's structure and ground state.", "The gap in r²SCAN is typically 20 to 30% too narrow, by our tests."], "values": {"host_band_gap_eV": 2.54, "stable_charges": [0], "transition_levels": []}, "structure": {"cell": {"a": 13.464, "b": 4.078, "c": 7.037, "beta": 100.39}, "sites": [["Zn", "2a", 0, 0, 0], ["Zn", "2a", 0.2278, 0, 0.748], ["Zn", "2a", 0.4718, 0, 0.4433], ["Zn", "2a", 0.7437, 0, 0.2031], ["Te", "2a", 0.4256, 0, 0.7915], ["Te", "2a", 0.6692, 0, 0.5256], ["S", "2a", 0.1784, 0, 0.0482], ["S", "2a", 0.921, 0, 0.275]], "relaxed_in": "r²SCAN", "starting_structure": "a calculated one from the Alexandria database"}, "ground_state": {"method": "r²SCAN", "program": "our DFT code", "energy_above_hull_meV_per_atom": 50, "magnetic_order": "none"}, "notes_on_the_results": {"notes": ["Charges from +2 to −2 were calculated, in a supercell of 48 atoms whose images lie 10.7 Å apart. There, at one mean-value k-point, away from Γ, VASP relaxed 18 defect structures with PBEsol, and then, with r²SCAN, the best at each charge that the defect held. A relaxation stops, often at its first step in the second functional, once it is predicted to gain under 4 meV more in the first or 8 meV in the second, and that gain is counted. One that runs out of steps may have up to 50 meV left. The size correction (after Kumagai and Oba) uses a static permittivity of 9.8 to 10.2 by axis. Of two sites it is on the one that is lowest at a charge of 0, by 0.01 eV in PBEsol. Its other charges were started only there, and on another site its levels may differ.", "VASP then ran DD-RSH-CAM on one of the defect's structures and on the perfect cell, with the atoms held. Those are the states that were stable in r²SCAN or might become so, and the hybrid hasn't tested any other charge. The valence-band top is the perfect cell's highest level, moved by r²SCAN's step from its k-point to the true top, and the gap of 2.5 eV is DD-RSH-CAM's by our DFT code. These values leave out spin–orbit coupling, which narrows the ground state's gap by 0.10 eV. DD-RSH-CAM's share of exact exchange falls from 100% at short range to 15% at long range, which is the inverse of the crystal's electronic permittivity, and is half way between at 0.4 Å.", "The defect is neutral at every Fermi level, with no level found in the gap. No positive state was found to be stable in the gap. No negative state was found to be stable in the gap.", "Counting from the valence-band top, the study from r²SCAN's energies, in HSE06's gap of 2.1 eV, has no level in the gap.", "At a charge of 0, it has 4 Zn at 2.37 to 2.43 Å, where Te had 4 Zn at 2.60 to 2.64 Å."], "on_the_method": {"known_error": "This sort of defect wasn't checked systematically, but donors' levels deeper than 0.1 eV were 0.4 eV from measured ones on average, and anion vacancies' 0.2 eV."}}, "run_times": {"this_property": ["Our DFT code, r²SCAN DFPT permittivity and Born charges with their ground state (8 atoms, 80 k-points, 640-point k-mesh for the density and further k-points of its own for the field's response): 1.8 min on 16 vCPUs (AMD EPYC).", "Our DFT code, RPA@r²SCAN dielectric matrix at one q-point with its ground state (8 atoms, 4 k-points, 793 empty bands, 150 eV screening cutoff): 16 s on 16 vCPUs (AMD EPYC).", "Our DFT code, DD-RSH-CAM single point (8 atoms, 64 k-points): 97 s on 16 vCPUs (AMD EPYC).", "Our DFT code, DD-RSH-CAM's screened stand-in single point with band energies (8 atoms, 64 k-points, bands at 1 k-point): 1.7 min on 16 vCPUs (AMD EPYC).", "Our DFT code, r²SCAN single point (8 atoms, 60 k-points): 5 s on 4 vCPUs (Intel Xeon 6975P-C).", "Our DFT code, HSE06 single point with band energies (8 atoms, 64 k-points, bands at 1 k-point): 79 s on 16 vCPUs (AMD EPYC).", "Our DFT code, r²SCAN single point with band energies (8 atoms, 96 k-points, bands at 4 k-points): 18 s on 4 vCPUs (Intel Xeon Platinum 8488C).", "Our DFT code, r²SCAN DFPT Γ-point phonons, permittivity and Born charges with their ground state (8 atoms, 80 k-points, 640-point k-mesh for the density and further k-points of its own for the field's response): 95 s on 16 vCPUs (AMD EPYC).", "pydefect, finite-size charge corrections, 14 runs: 2 to 3 s each on 4 vCPUs (AMD EPYC), summing to 33 s.", "Its runs, timed or not, include those on the perfect crystal, and the semilocal search for the defect's structures."]}}